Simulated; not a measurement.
{"material": "amorphous SiO₂/largely crystalline HfO₂ with an oxide layer of Ba, at 10.9×10¹⁴ cations/cm²", "family": "thinner and thicker dipole layers between amorphous silica and largely crystalline hafnia", "design": {"dopant": "Ba", "codopant": null, "share": 50, "cations": 12}, "added_cations_1e14_per_cm2": {"Ba": 10.88}, "method": "Learned potentials made this structure. NEP89 quenched the two films, and PET-MAD relaxed them, and then, with every mass set to 25 u, melted the middle of the stack at 5000 K, held it at 3200 K for 4.5 ps, cooled it to 1400 K in 9 ps and then to 100 K, and relaxed it. r²SCAN at 500 eV (PAW, Γ point, dipole correction) then relaxed it for up to 12 steps, towards 0.12 eV/Å. Atoms tagged 0 stayed where the potentials put them, and those tagged 2 moved as one body. The undoped stacks' and crystalline oxides' values were calculated beforehand in the DFT code, with the same PAW files. A threshold shift is the vacuum step of a blank, which is the same stack with a layer of HfO₂, less this stack's. The blank's layer has as many cations as this one. What HSE06 adds to the blank is taken from a blank with eight. No cell was tested for whether bonds still join the silica to the hafnia.", "check_against_measurements": "At this dose the method failed its check. With La, Al and Y, mean shifts from the blank were 0.37 V off, where predicting no shift gives 0.29, though the three came out in the measured order. From the stack with no layer, which wasn't the check's zero, they were 0.20 V off. The measured values were interpolated or scaled from other doses, and the other elements and quantities are unchecked at this one. No measured shift was compared for Ba.", "limits": "There is no silicon channel, gate metal or fixed charge, and the layer was put at the interface by hand. The potentials have no explicit long-range electrostatics. PET-MAD's energies favour large dipoles more than r²SCAN's do, so it probably exaggerates differences between layers. The slab's free faces can set its gap. The melt's height is fixed by an assumed volume for each oxide, which the added thickness mostly repeats.", "note": "This is one small glass. Its step scatters from glass to glass by 0.6 to 1.2 V, depending on the layer, so only the mean of many is a prediction. A state's shares are as the DFT code divides it among the atoms, and another division would give other shares.", "zero_of_the_shifts": "The blank only adds HfO₂ to HfO₂, which should shift nothing, yet its vacuum step lies 0.41 ± 0.05 V from that of the stack with no layer, for an unknown cause. So the zero of these shifts is unsure by about that much, and those from the blank were mostly more negative than the measured ones.", "threshold_shift_of_all_cells_V": {"mean": -1.905, "standard_error": 0.092, "cells": 128, "mean_from_the_stack_with_no_layer": -1.495}, "r2SCAN": {"vacuum_step_hafnia_less_silica_eV": 1.641, "slab_gap_eV": 2.532, "highest_filled_state_shares": {"Si": 0.0, "O": 0.95, "Hf": 0.04, "Ba": 0.0}, "lowest_empty_state_shares": {"Si": 0.27, "O": 0.68, "Hf": 0.0, "Ba": 0.05}, "threshold_shift_V": -3.484, "largest_force_left_eV_per_angstrom": 0.036, "dopants": {"Ba": {"effective_coordination_number": 5.46, "oxygen_bond_angstrom": 2.681, "share_of_its_oxygens_on_Si": 0.59, "share_of_its_oxygens_on_Hf": 0.46}}, "Si_O_Si_bridges": 40, "oxygens_on_one_Si": 16, "O_O_bonds": 0}, "structure_from_the_learned_potentials": {"cell_angstrom": [10.5, 10.5, 31.0], "elements": "Si O O O O Si O Si O O O O O O O O Si O O O O Si Si O Si Si Si Si O O O O O O O O O Si O O O Si Si O O O Si O Si Si Si Si O O Si O O O O O O O Si Si O O Si Si O Si O O Hf O O O Hf O O Hf O Hf Hf Hf O O O Hf Hf Hf O O O O O O O O O O O Hf O Hf Hf O O O Hf Hf O Hf O Hf O O O O O Hf Hf O O O O O Hf O O O O Hf Hf O Hf O O O O O O O Hf Hf O Ba O O Ba Ba Ba O O O O O Ba Ba Ba O O O Ba Ba Ba Ba O Ba", "tags": "111110011001101000000000011101110111111111001001100110110110101100000001212111111121211212121212122122221121111111212222212221112212211122221222111111111111111111111111", "positions_angstrom": [[1.442, 9.815, 11.457], [5.824, 3.802, 10.949], [7.991, 10.351, 12.757], [3.192, 3.557, 10.756], [3.918, 10.316, 10.198], [8.188, 0.898, 6.68], [1.486, 5.811, 5.031], [4.029, 0.171, 11.784], [1.955, 8.325, 11.592], [5.612, 6.841, 7.027], [10.018, 4.666, 8.29], [8.352, 3.476, 9.969], [10.304, 4.059, 14.587], [2.063, 1.444, 7.651], [8.731, 9.396, 10.292], [3.98, 1.221, 5.702], [5.26, 0.381, 6.273], [0.76, 6.857, 7.346], [5.217, 0.581, 7.873], [10.128, 4.132, 5.783], [8.543, 2.496, 7.006], [6.962, 6.324, 7.826], [1.515, 7.2, 5.94], [6.756, 0.891, 5.867], [4.861, 9.972, 8.981], [1.817, 4.457, 10.929], [9.757, 2.634, 10.229], [0.982, 6.188, 17.163], [9.312, 0.175, 5.705], [2.451, 0.378, 12.239], [7.803, 5.395, 11.67], [4.302, 3.603, 13.224], [3.102, 7.544, 6.153], [10.474, 9.834, 12.177], [4.794, 1.585, 11.819], [4.678, 9.535, 12.666], [6.238, 9.364, 9.604], [1.058, 4.338, 15.52], [1.304, 10.396, 9.939], [10.36, 1.812, 8.959], [6.651, 5.529, 9.235], [4.501, 3.196, 11.714], [1.259, 4.335, 5.744], [4.125, 8.691, 8.288], [1.655, 5.513, 9.626], [7.865, 5.227, 6.96], [2.407, 1.551, 6.02], [2.405, 3.489, 15.527], [7.159, 5.806, 13.166], [0.943, 5.465, 8.167], [9.067, 4.085, 7.039], [7.751, 9.183, 9.008], [2.171, 6.374, 18.22], [0.387, 9.993, 7.57], [9.042, 10.376, 11.586], [0.439, 4.594, 17.082], [1.448, 0.438, 5.324], [9.285, 1.478, 11.279], [8.808, 1.027, 16.644], [7.754, 7.709, 8.258], [0.444, 3.538, 10.897], [8.077, 10.421, 8.025], [7.182, 4.525, 10.443], [3.209, 0.946, 18.586], [0.643, 8.482, 5.387], [5.111, 9.277, 5.948], [0.287, 9.986, 5.946], [4.492, 8.036, 6.831], [2.027, 2.975, 5.287], [0.948, 0.635, 8.571], [1.867, 4.512, 7.247], [2.01, 5.406, 12.187], [8.305, 9.713, 24.431], [0.893, 4.422, 20.214], [4.424, 9.706, 25.917], [5.941, 8.251, 20.138], [9.938, 0.953, 21.85], [3.276, 6.211, 22.263], [8.7, 0.966, 20.208], [2.056, 6.226, 20.527], [0.865, 8.026, 20.204], [4.774, 7.934, 21.832], [0.471, 0.952, 25.528], [2.033, 9.656, 20.68], [7.19, 0.964, 24.148], [8.66, 6.209, 22.231], [6.256, 0.93, 15.411], [5.722, 0.959, 25.541], [7.265, 2.683, 20.563], [3.062, 6.197, 24.437], [3.309, 9.747, 22.274], [1.616, 9.699, 25.955], [5.803, 6.22, 21.903], [4.425, 6.201, 25.919], [3.372, 4.496, 20.326], [1.617, 6.196, 25.956], [3.363, 7.947, 20.332], [6.87, 6.213, 25.969], [1.62, 2.698, 25.955], [0.615, 6.22, 21.938], [4.475, 4.456, 23.954], [0.473, 7.95, 25.532], [4.471, 0.954, 23.956], [0.472, 4.449, 25.531], [2.047, 2.782, 20.686], [0.913, 0.958, 20.326], [4.428, 2.708, 25.91], [5.869, 9.724, 22.136], [7.262, 9.762, 20.542], [9.914, 7.953, 21.806], [0.561, 2.731, 22.083], [4.81, 0.958, 21.887], [10.19, 7.126, 17.129], [9.917, 4.478, 21.796], [9.718, 0.964, 23.944], [5.955, 4.188, 20.16], [9.722, 7.958, 23.948], [4.475, 7.949, 23.959], [9.675, 9.713, 25.902], [5.721, 4.459, 25.543], [8.308, 6.212, 24.437], [3.518, 0.901, 20.239], [7.193, 7.961, 24.151], [6.871, 2.71, 25.963], [6.867, 9.71, 25.96], [8.535, 9.765, 22.29], [4.781, 4.506, 21.832], [6.127, 0.978, 20.274], [1.944, 0.949, 24.14], [9.676, 6.207, 25.91], [8.532, 2.667, 22.288], [8.306, 2.713, 24.433], [3.061, 9.7, 24.438], [0.572, 9.689, 22.101], [6.919, 0.975, 17.32], [2.366, 10.053, 18.448], [9.719, 4.461, 23.948], [1.948, 7.948, 24.147], [7.192, 4.466, 24.153], [1.944, 4.449, 24.142], [5.864, 2.701, 22.147], [9.678, 2.709, 25.904], [5.724, 7.956, 25.546], [3.06, 2.701, 24.433], [7.167, 9.762, 18.279], [3.846, 1.517, 14.809], [1.547, 6.013, 15.532], [7.013, 4.51, 14.125], [10.038, 2.558, 18.38], [9.918, 9.418, 18.158], [4.581, 8.286, 18.062], [5.687, 6.117, 16.889], [8.203, 6.834, 13.897], [2.384, 2.356, 18.549], [3.315, 2.651, 22.261], [8.761, 8.348, 20.185], [4.182, 5.522, 14.726], [6.606, 8.986, 14.179], [7.401, 6.22, 19.825], [8.783, 4.077, 20.159], [5.75, 6.599, 12.932], [7.151, 2.719, 18.253], [0.195, 6.864, 13.103], [4.069, 7.17, 11.021], [4.576, 3.999, 18.084], [8.108, 5.478, 16.244], [4.49, 1.007, 17.593], [8.338, 2.145, 14.164]]}, "structure_after_r2SCAN": {"cell_angstrom": [10.5, 10.5, 31.0], "elements": "Si O O O O Si O Si O O O O O O O O Si O O O O Si Si O Si Si Si Si O O O O O O O O O Si O O O Si Si O O O Si O Si Si Si Si O O Si O O O O O O O Si Si O O Si Si O Si O O Hf O O O Hf O O Hf O Hf Hf Hf O O O Hf Hf Hf O O O O O O O O O O O Hf O Hf Hf O O O Hf Hf O Hf O Hf O O O O O Hf Hf O O O O O Hf O O O O Hf Hf O Hf O O O O O O O Hf Hf O Ba O O Ba Ba Ba O O O O O Ba Ba Ba O O O Ba Ba Ba Ba O Ba", "tags": "111110011001101000000000011101110111111111001001100110110110101100000001212111111121211212121212122122221121111111212222212221112212211122221222111111111111111111111111", "positions_angstrom": [[1.334, 9.822, 11.471], [5.776, 3.733, 10.878], [7.831, 10.366, 12.719], [3.12, 3.534, 10.679], [3.885, 10.387, 10.141], [8.188, 0.898, 6.68], [1.486, 5.811, 5.031], [3.959, 0.174, 11.756], [1.783, 8.316, 11.562], [5.612, 6.841, 7.027], [10.018, 4.666, 8.29], [8.315, 3.498, 9.903], [10.041, 4.276, 14.194], [2.063, 1.444, 7.651], [8.714, 9.379, 10.302], [3.98, 1.221, 5.702], [5.26, 0.381, 6.273], [0.76, 6.857, 7.346], [5.217, 0.581, 7.873], [10.128, 4.132, 5.783], [8.543, 2.496, 7.006], [6.962, 6.324, 7.826], [1.515, 7.2, 5.94], [6.756, 0.891, 5.867], [4.861, 9.972, 8.981], [1.767, 4.444, 10.915], [9.701, 2.629, 10.193], [0.387, 6.543, 16.846], [9.312, 0.175, 5.705], [2.376, 0.375, 12.21], [7.713, 5.38, 11.647], [4.159, 3.718, 13.129], [3.102, 7.544, 6.153], [10.383, 9.924, 12.203], [4.693, 1.601, 11.847], [4.565, 9.454, 12.534], [6.23, 9.363, 9.589], [0.652, 4.66, 15.256], [1.26, 10.398, 9.938], [10.349, 1.816, 8.924], [6.612, 5.519, 9.201], [4.423, 3.213, 11.669], [1.259, 4.335, 5.744], [4.125, 8.691, 8.288], [1.633, 5.528, 9.615], [7.865, 5.227, 6.96], [2.407, 1.551, 6.02], [2.064, 3.92, 15.344], [6.92, 5.903, 13.067], [0.943, 5.465, 8.167], [9.067, 4.085, 7.039], [7.747, 9.183, 9.019], [1.552, 6.793, 17.912], [0.387, 9.993, 7.57], [8.935, 10.4, 11.609], [-0.073, 4.915, 16.754], [1.448, 0.438, 5.324], [9.171, 1.481, 11.208], [8.175, 1.42, 16.392], [7.754, 7.709, 8.258], [0.383, 3.542, 10.852], [8.077, 10.421, 8.025], [7.119, 4.507, 10.416], [2.515, 1.404, 18.28], [0.643, 8.482, 5.387], [5.111, 9.277, 5.948], [0.287, 9.986, 5.946], [4.492, 8.036, 6.831], [2.027, 2.975, 5.287], [0.948, 0.635, 8.571], [1.867, 4.512, 7.247], [1.933, 5.414, 12.148], [7.572, 10.203, 24.111], [0.182, 4.908, 19.896], [3.692, 10.196, 25.597], [5.223, 8.748, 19.839], [9.226, 1.431, 21.542], [2.559, 6.698, 21.934], [7.994, 1.45, 19.877], [1.35, 6.706, 20.226], [0.158, 8.501, 19.88], [4.05, 8.429, 21.527], [-0.262, 1.442, 25.208], [1.328, 10.134, 20.38], [6.457, 1.454, 23.828], [7.941, 6.691, 21.892], [5.672, 1.118, 15.162], [4.989, 1.449, 25.221], [6.557, 3.168, 20.257], [2.329, 6.687, 24.117], [2.6, 10.227, 21.956], [0.883, 10.189, 25.635], [5.076, 6.704, 21.588], [3.692, 6.691, 25.598], [2.663, 4.971, 20.009], [0.884, 6.687, 25.635], [2.654, 8.434, 20.005], [6.137, 6.703, 25.649], [0.887, 3.188, 25.634], [-0.097, 6.703, 21.624], [3.742, 4.947, 23.633], [-0.26, 8.44, 25.212], [3.738, 1.444, 23.636], [-0.261, 4.94, 25.211], [1.336, 3.273, 20.386], [0.214, 1.44, 20.018], [3.695, 3.199, 25.59], [5.166, 10.222, 21.83], [6.56, 10.245, 20.246], [9.21, 8.428, 21.502], [-0.152, 3.219, 21.761], [4.111, 1.439, 21.58], [9.556, 7.419, 16.827], [9.201, 4.966, 21.478], [8.985, 1.454, 23.624], [5.241, 4.657, 19.834], [8.989, 8.448, 23.628], [3.742, 8.439, 23.639], [8.942, 10.203, 25.582], [4.988, 4.949, 25.223], [7.575, 6.703, 24.116], [2.821, 1.326, 19.915], [6.46, 8.451, 23.831], [6.138, 3.2, 25.643], [6.134, 10.2, 25.64], [7.824, 10.265, 21.965], [4.068, 4.982, 21.525], [5.429, 1.466, 19.925], [1.211, 1.439, 23.82], [8.943, 6.697, 25.59], [7.817, 3.159, 21.955], [7.573, 3.204, 24.112], [2.328, 10.19, 24.118], [-0.134, 10.169, 21.784], [6.261, 1.389, 17.057], [1.66, 10.527, 18.082], [8.986, 4.951, 23.627], [1.215, 8.438, 23.827], [6.459, 4.956, 23.832], [1.211, 4.939, 23.822], [5.162, 3.179, 21.833], [8.945, 3.199, 25.584], [4.99, 8.447, 25.226], [2.327, 3.191, 24.113], [6.497, 10.168, 17.97], [3.289, 1.785, 14.664], [1.027, 6.368, 15.238], [6.714, 4.654, 14.058], [9.372, 2.964, 18.135], [9.275, 9.762, 17.864], [3.892, 8.778, 17.759], [5.128, 6.683, 16.45], [7.9, 6.98, 13.78], [1.712, 2.822, 18.238], [2.61, 3.129, 21.93], [8.057, 8.828, 19.882], [3.728, 5.846, 14.4], [6.348, 9.079, 14.278], [6.676, 6.715, 19.594], [8.079, 4.551, 19.813], [5.537, 6.622, 12.64], [6.468, 3.23, 17.826], [-0.222, 6.756, 12.798], [3.891, 7.218, 10.886], [3.822, 4.475, 17.784], [7.466, 5.657, 16.274], [3.826, 1.454, 17.312], [7.865, 2.318, 13.989]]}, "run_times": ["melt and quench of 2 cells with the learned potential PET-MAD, 64 runs (168 atoms): 2,013 to 5,289 s each on 4 vCPUs (AMD EPYC, Intel Xeon).", "r²SCAN relaxation, 127 runs (168 atoms): 137 to 1,746 s each on 16 vCPUs (AMD EPYC, Intel Xeon).", "HSE06 single point, 4 runs (168 atoms): 495 to 1,125 s each on 16 vCPUs (AMD EPYC, Intel Xeon).", "r²SCAN relaxation (168 atoms): 643 s on 16 vCPUs (AMD EPYC)."]}